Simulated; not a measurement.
{"formula": "KCd2RhF8", "space_group": "P2/m", "property": "relaxed structure and formation energy", "method": {"name": "r²SCAN", "program": "dft", "known_error": "On oxides and halides in our tests, it missed measured formation enthalpies by 0.07 eV per atom and volumes by 1% on average. Its competing phases and elements may have used any of our builds. Put on one zero, their energies agreed within 0.13 meV per atom in nine of ten, but about one magnetic run in fifty ended in another state."}, "notes": ["The hull is built from a list of measured and predicted phases of these elements, in the same method. Most of those were relaxed by a learned potential and then loosely by DFT, which in a few left the potential's cell as it was.", "In our tests the cohesive energies of 22 transition metals missed by 0.4 eV per atom on average, and a compound carries its elements' errors in proportion.", "A label such as F1 counts that element's sites, in the structure's order.", "The formation energy is relative to bcc K, hcp Cd, fcc Rh and F₂ molecules.", "Our list of phases has no other structure of this formula, so none was compared.", "In our tests on compounds of Rh, Ir, Pd, Pt or Au with oxygen or a halogen, the gap in r²SCAN was typically 30 to 50% narrower than HSE06's, which may itself be too wide."], "structure": {"cell": {"a": 4.817, "b": 7.139, "c": 5.131, "beta": 89.57}, "sites": [["K", "1a", 0, 0, 0], ["Cd", "2l", 0.5, 0.2529, 0.5], ["Rh", "1b", 0, 0.5, 0], ["F", "2m", 0.4296, 0, 0.7373], ["F", "2n", 0.3289, 0.5, 0.7556], ["F", "4o", 0.1446, 0.3035, 0.2357]], "relaxed_in": "r²SCAN", "before_relaxation": {"source": "a calculated one from the Alexandria database", "space_group": "P2/m", "cell": {"a": 5.087, "b": 7.218, "c": 5.175, "beta": 90.38}, "sites": [["K", "1a", 0, 0, 0], ["Cd", "2l", 0.5, 0.2535, 0.5], ["Rh", "1b", 0, 0.5, 0], ["F", "2m", 0.3921, 0, 0.7237], ["F", "2n", 0.3082, 0.5, 0.7459], ["F", "4o", 0.1625, 0.3027, 0.2244]]}}, "values": {"formation_energy_eV_per_atom": -2.318, "energy_above_hull_meV_per_atom": 68, "cohesive_energy_eV_per_atom": 3.61, "band_gap_eV": 2.03, "gap_is_direct": false, "least_direct_gap_eV": 2.07, "density_g_per_cm3": 4.88, "volume_Å3_per_atom": 14.71, "magnetic_order": "none", "dimensions_of_bonding": 3, "is_polar": false, "nearest_neighbours_Å": {"Rh–F": 1.98, "Cd–F": 2.2, "K–F": 2.46}, "neighbours": {"K": "8 F (2 at 2.46, 4 at 2.58 and 2 at 3.07 Å)", "Cd": "6 F (2 at 2.20, 2 at 2.22 and 2 at 2.34 Å)", "Rh": "6 F (4 at 1.98 and 2 at 2.01 Å) [RhF₆ octahedron, angles 84 to 96°]", "F1": "2 Cd at 2.20 Å (110° apart) and 2 K at 2.46 and 3.07 Å", "F2": "1 Rh at 2.01 Å and 2 Cd at 2.34 Å", "F3": "1 Rh at 1.98 Å, 1 Cd at 2.22 Å (Rh–F–Cd 140°) and 1 K at 2.58 Å"}, "shortest_distances_of_other_pairs_Å": {"Cd–Cd": 3.53, "K–Rh": 3.57, "Cd–Rh": 3.92, "K–Cd": 3.94}, "lowest_mixture_of_other_formulas": [{"formula": "CdF2", "space_group": "Fm-3m", "share_of_atoms": 0.5, "formation_energy_eV_per_atom": -2.495, "structure_is_from": "the Materials Project"}, {"formula": "K5Rh3F14", "space_group": "P4/mnc", "share_of_atoms": 0.367, "formation_energy_eV_per_atom": -2.445, "structure_is_by_analogy": true}, {"formula": "RhF3", "space_group": "R-3c", "share_of_atoms": 0.133, "formation_energy_eV_per_atom": -1.811, "structure_is_from": "the Materials Project"}], "energy_above_that_mixture_meV_per_atom": 68}, "notes_on_the_results": {"notes": ["DFT reaches this structure both by itself and after a learned potential has taken the relaxation's first steps. No distortion of lower symmetry was looked for, except any that an order of spins or orbitals brings, so the crystal may be unstable against one.", "Through its 6 F, Cd shares edges with 2 Cd, and corners with 4 Rh. Through its 6 F, Rh shares corners with 8 Cd. That count leaves out K.", "No moments survive from a start with parallel spins.", "The band gap is indirect, from the zone-boundary point k = (0, 0.5, 0.5) to the zone-boundary point k = (0.5, 0, 0.5). The least direct gap lies at the zone-boundary point k = (0.5, 0, 0.5). Here k is in the reciprocal axes of the conventional cell."]}, "run_times": {"relaxation_and_ground_state": ["The learned potential PET-MAD, first guess at the structure, which DFT may not use (12 atoms): 12 s on 4 vCPUs (AMD EPYC).", "r²SCAN single point, 3 runs (12 atoms): from 22 s (60 k-points, spin-polarised) to 28 s (240 k-points) on 4 vCPUs (Intel Xeon), summing to 72 s.", "r²SCAN relaxation, 3 runs (12 atoms): from 12 s (36 k-points, 2 steps) to 32 s (60 k-points, 7 steps) on 4 vCPUs (Intel Xeon), summing to 69 s.", "r²SCAN single point with band energies (12 atoms, 60 k-points, bands at 116 k-points): 11 s on 16 vCPUs (Intel Xeon).", "r²SCAN single point with band energies, 2 runs (12 atoms, 60 k-points): 16 s (bands at 37 k-points) and 18 s (bands at 20 k-points) on 4 vCPUs (Intel Xeon).", "Together these used 15 vCPU-minutes."]}}